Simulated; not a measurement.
{"formula": "CsZn2HP2O8", "space_group": "Cmce", "property": "band gap under pressure", "method": {"name": "r²SCAN, from cells of slightly less and more volume with the shape and atoms relaxed, at 0 K", "program": "dft", "known_error": "In our tests of r²SCAN on nine mostly stiff crystals without moments, the gap's dE/d ln V was on average 1.0 eV from the measured one and its dE/dP 7 meV per GPa, though a soft crystal's error per GPa can be many times that."}, "notes": ["The remaining notes are on the crystal's structure and ground state.", "The gap in r²SCAN is typically 20 to 30% too narrow, by our tests."], "values": {"gap_slope_with_pressure_meV_per_GPa": 65.1, "gap_slope_with_log_volume_eV": -2.74, "least_direct_gap_slope_with_log_volume_eV": -2.74, "hydrostatic_bulk_modulus_GPa": 42.1}, "structure": {"cell": {"a": 6.572, "b": 15.94, "c": 7.806}, "sites": [["Cs", "4a", 0, 0, 0], ["Zn", "8e", 0.25, 0.2325, 0.25], ["H", "4b", 0.5, 0, 0], ["P", "8f", 0, 0.1426, 0.5416], ["O", "8f", 0, 0.0522, 0.611], ["O", "8f", 0, 0.203, 0.7016], ["O", "16g", 0.1946, 0.1585, 0.4397]], "relaxed_in": "r²SCAN", "starting_structure": "a calculated one from the Materials Project"}, "ground_state": {"method": "r²SCAN", "program": "dft", "energy_above_hull_meV_per_atom": 0, "band_gap_eV": 4.71, "magnetic_order": "none"}, "notes_on_the_results": {"notes": ["With 2% less and more volume (steps of 0.02 in ln V), and the shape and atoms relaxed, the pressure changes by +0.87 and −0.81 GPa, which is a bulk modulus of 42.1 GPa. Each 1% of volume changes a by 0.43%, b by 0.17% and c by 0.41%.", "The r²SCAN gap changes by +53 meV when squeezed and by −56 meV when stretched, so dE/d ln V is −2.74 eV and dE/dP is 65.1 meV per GPa.", "The gap stays direct, so the least direct gap has nearly the same slope."]}, "run_times": {"this_property": ["r²SCAN relaxation in a fixed cell, 6 runs (28 atoms, 96 k-points): from 11 s (1 step) to 27 s (6 steps) on 16 vCPUs (AMD EPYC), summing to 1.9 min.", "r²SCAN single point with band energies, 3 runs (28 atoms, 24 k-points, bands at 17 k-points): 9 s each on 16 vCPUs (AMD EPYC), summing to 27 s.", "Together these used 38 vCPU-minutes."]}}